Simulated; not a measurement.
{"series": "Ions by the loss of Me from SiHMeₙ, in the gas", "what_changes": "the number of Me ligands, n", "about": "These values are gathered from the members' own records, and the series may have further members that aren't given here. A pair of members is compared in the methods that have both. The methods disagree on it if two put it in opposite orders, each by more than any stated margin, and it's otherwise too close to tell if one is within that margin. Signs are counted likewise. A percentage is null where the mean size is within the margin. Agreement between methods doesn't show that they're right.", "quantities": [{"quantity": "the threshold at 0 K of dissociative attachment, with the electron on what is lost, in eV", "methods_and_checks": ["A threshold is the least energy that an electron has to bring for the parts at rest, with no barrier or resonance calculated, and a negative one means that the step gives out energy. Single points in PySCF, in a triple-zeta basis with diffuse functions (quadruple zeta for CCSD(T)), on ωB97X-D3(BJ) structures, with a shared spin–orbit shift and, unless the value is vertical, zero-point energy. A member may never have been made. Each ion has the lowest form that any start reached. Other isomers weren't searched for, and may lie lower. Thresholds of attachment aren't checked against measurements."], "members": [{"member": "e⁻ + SiHMe → SiH + CH3⁻", "ωB97M-V": 3.14, "PBE0-D3(BJ)": 3.12, "r²SCAN-D4": 3.03, "B2GP-PLYP-D3(BJ)": 3.08, "CCSD(T)": 3.05}, {"member": "e⁻ + SiHMe2 → SiHMe + CH3⁻", "ωB97M-V": 2.58, "PBE0-D3(BJ)": 2.96, "r²SCAN-D4": 3.0, "B2GP-PLYP-D3(BJ)": 2.8, "CCSD(T)": 2.64}, {"member": "e⁻ + SiHMe3 → SiHMe2 + CH3⁻", "ωB97M-V": 3.9, "PBE0-D3(BJ)": 3.81, "r²SCAN-D4": 3.7, "B2GP-PLYP-D3(BJ)": 3.84, "CCSD(T)": 3.82}], "agreement": {"margin": 0.05, "all methods": {"on_each_member's_sign": {"agree": 3, "disagree": 0}, "on_each_pair's_order": {"agree": 2, "disagree": 0, "too_close_to_tell": 1}}, "PBE0-D3(BJ) against ωB97M-V": {"on_each_member's_sign": {"agree": 3, "disagree": 0}, "on_each_pair's_order": {"agree": 3, "disagree": 0}, "mean_difference": 0.09, "mean_absolute_difference_as_percent_of_the_mean_size": 5.1, "mean_absolute_difference_in_changes_between_members_as_percent_of_their_mean_size": 35.6}, "r²SCAN-D4 against ωB97M-V": {"on_each_member's_sign": {"agree": 3, "disagree": 0}, "on_each_pair's_order": {"agree": 2, "disagree": 0, "too_close_to_tell": 1}, "mean_difference": 0.0367, "mean_absolute_difference_as_percent_of_the_mean_size": 7.6, "mean_absolute_difference_in_changes_between_members_as_percent_of_their_mean_size": 47.0}, "B2GP-PLYP-D3(BJ) against ωB97M-V": {"on_each_member's_sign": {"agree": 3, "disagree": 0}, "on_each_pair's_order": {"agree": 3, "disagree": 0}, "mean_difference": 0.0333, "mean_absolute_difference_as_percent_of_the_mean_size": 3.5, "mean_absolute_difference_in_changes_between_members_as_percent_of_their_mean_size": 21.2}, "CCSD(T) against ωB97M-V": {"on_each_member's_sign": {"agree": 3, "disagree": 0}, "on_each_pair's_order": {"agree": 3, "disagree": 0}, "mean_difference": -0.0367, "mean_absolute_difference_as_percent_of_the_mean_size": 2.4, "mean_absolute_difference_in_changes_between_members_as_percent_of_their_mean_size": 11.4}}}, {"quantity": "the threshold at 0 K of dissociative ionisation, in eV", "methods_and_checks": ["A threshold is the least energy that an electron has to bring for the parts at rest, with no barrier or resonance calculated, and a negative one means that the step gives out energy. Single points in PySCF, in a triple-zeta basis with diffuse functions (quadruple zeta for CCSD(T)), on ωB97X-D3(BJ) structures, with a shared spin–orbit shift and, unless the value is vertical, zero-point energy. A member may never have been made. Each ion has the lowest form that any start reached. Other isomers weren't searched for, and may lie lower. The check that follows covers only the members that are marked as within it. On 16 measured thresholds of dissociative ionisation (of halomethanes, three hydrides and three carbonyls), ωB97M-V is off by a mean of 0.25 eV (2.1%), which passes the limit of 3% that was set beforehand, as do its trends."], "members": [{"member": "e⁻ + SiHMe → SiH⁺ + CH3 + 2 e⁻", "ωB97M-V": 10.92, "PBE0-D3(BJ)": 11.13, "r²SCAN-D4": 11.11, "B2GP-PLYP-D3(BJ)": 10.9, "CCSD(T)": 11.02}, {"member": "e⁻ + SiHMe2 → SiHMe⁺ + CH3 + 2 e⁻", "ωB97M-V": 10.94, "PBE0-D3(BJ)": 11.05, "r²SCAN-D4": 10.95, "B2GP-PLYP-D3(BJ)": 10.93, "CCSD(T)": 11.08}, {"member": "e⁻ + SiHMe3 → SiHMe2⁺ + CH3 + 2 e⁻", "ωB97M-V": 10.52, "PBE0-D3(BJ)": 10.51, "r²SCAN-D4": 10.4, "B2GP-PLYP-D3(BJ)": 10.45, "CCSD(T)": 10.62}], "agreement": {"margin": 0.05, "all methods": {"on_each_member's_sign": {"agree": 3, "disagree": 0}, "on_each_pair's_order": {"agree": 2, "disagree": 1}}, "PBE0-D3(BJ) against ωB97M-V": {"on_each_member's_sign": {"agree": 3, "disagree": 0}, "on_each_pair's_order": {"agree": 2, "disagree": 0, "too_close_to_tell": 1}, "mean_difference": 0.103, "mean_absolute_difference_as_percent_of_the_mean_size": 1.0, "mean_absolute_difference_in_changes_between_members_as_percent_of_their_mean_size": 52.4}, "r²SCAN-D4 against ωB97M-V": {"on_each_member's_sign": {"agree": 3, "disagree": 0}, "on_each_pair's_order": {"agree": 2, "disagree": 0, "too_close_to_tell": 1}, "mean_difference": 0.0267, "mean_absolute_difference_as_percent_of_the_mean_size": 1.0, "mean_absolute_difference_in_changes_between_members_as_percent_of_their_mean_size": 73.8}, "B2GP-PLYP-D3(BJ) against ωB97M-V": {"on_each_member's_sign": {"agree": 3, "disagree": 0}, "on_each_pair's_order": {"agree": 2, "disagree": 0, "too_close_to_tell": 1}, "mean_difference": -0.0333, "mean_absolute_difference_as_percent_of_the_mean_size": 0.3, "mean_absolute_difference_in_changes_between_members_as_percent_of_their_mean_size": 14.3}, "CCSD(T) against ωB97M-V": {"on_each_member's_sign": {"agree": 3, "disagree": 0}, "on_each_pair's_order": {"agree": 2, "disagree": 0, "too_close_to_tell": 1}, "mean_difference": 0.113, "mean_absolute_difference_as_percent_of_the_mean_size": 1.1, "mean_absolute_difference_in_changes_between_members_as_percent_of_their_mean_size": 9.5}}}, {"quantity": "the threshold at 0 K of dissociative attachment, with the electron on what remains, in eV", "methods_and_checks": ["A threshold is the least energy that an electron has to bring for the parts at rest, with no barrier or resonance calculated, and a negative one means that the step gives out energy. Single points in PySCF, in a triple-zeta basis with diffuse functions (quadruple zeta for CCSD(T)), on ωB97X-D3(BJ) structures, with a shared spin–orbit shift and, unless the value is vertical, zero-point energy. A member may never have been made. Each ion has the lowest form that any start reached. Other isomers weren't searched for, and may lie lower. Thresholds of attachment aren't checked against measurements."], "members": [{"member": "e⁻ + SiHMe → SiH⁻ + CH3", "ωB97M-V": 2.07, "PBE0-D3(BJ)": 1.7, "r²SCAN-D4": 1.44, "B2GP-PLYP-D3(BJ)": 1.89, "CCSD(T)": 1.86}, {"member": "e⁻ + SiHMe2 → SiHMe⁻ + CH3", "ωB97M-V": 2.04, "PBE0-D3(BJ)": 2.05, "r²SCAN-D4": 1.91, "B2GP-PLYP-D3(BJ)": 2.08, "CCSD(T)": 1.99}, {"member": "e⁻ + SiHMe3 → SiHMe2⁻ + CH3", "ωB97M-V": 2.95, "PBE0-D3(BJ)": 2.93, "r²SCAN-D4": 2.79, "B2GP-PLYP-D3(BJ)": 2.96, "CCSD(T)": 2.9}], "agreement": {"margin": 0.05, "all methods": {"on_each_member's_sign": {"agree": 3, "disagree": 0}, "on_each_pair's_order": {"agree": 2, "disagree": 0, "too_close_to_tell": 1}}, "PBE0-D3(BJ) against ωB97M-V": {"on_each_member's_sign": {"agree": 3, "disagree": 0}, "on_each_pair's_order": {"agree": 2, "disagree": 0, "too_close_to_tell": 1}, "mean_difference": -0.127, "mean_absolute_difference_as_percent_of_the_mean_size": 5.7, "mean_absolute_difference_in_changes_between_members_as_percent_of_their_mean_size": 41.8}, "r²SCAN-D4 against ωB97M-V": {"on_each_member's_sign": {"agree": 3, "disagree": 0}, "on_each_pair's_order": {"agree": 2, "disagree": 0, "too_close_to_tell": 1}, "mean_difference": -0.307, "mean_absolute_difference_as_percent_of_the_mean_size": 13.0, "mean_absolute_difference_in_changes_between_members_as_percent_of_their_mean_size": 54.9}, "B2GP-PLYP-D3(BJ) against ωB97M-V": {"on_each_member's_sign": {"agree": 3, "disagree": 0}, "on_each_pair's_order": {"agree": 2, "disagree": 0, "too_close_to_tell": 1}, "mean_difference": -0.0433, "mean_absolute_difference_as_percent_of_the_mean_size": 3.3, "mean_absolute_difference_in_changes_between_members_as_percent_of_their_mean_size": 24.2}, "CCSD(T) against ωB97M-V": {"on_each_member's_sign": {"agree": 3, "disagree": 0}, "on_each_pair's_order": {"agree": 2, "disagree": 0, "too_close_to_tell": 1}, "mean_difference": -0.103, "mean_absolute_difference_as_percent_of_the_mean_size": 4.4, "mean_absolute_difference_in_changes_between_members_as_percent_of_their_mean_size": 17.6}}}]}